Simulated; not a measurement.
{"formula": "Cs2AgTaS4", "space_group": "Fddd", "property": "electronic permittivity and Born charges", "method": {"name": "HSE06 perturbation theory, with the ions held, on the structure from r²SCAN+rVV10", "program": "dft", "known_error": "In our tests of HSE06 on 19 crystals without moments, the electronic permittivity was typically 2% from the measured one, and at worst 35% too low."}, "notes": ["The indices and the reflectance, at normal incidence, hold well below the gap and above the vibrations, and the polarisability is by Clausius and Mossotti's relation. A single permittivity is a mean over directions, and the single index and the reflectance follow from the mean electronic permittivity. The principal indices are listed lowest first, and the birefringence is their spread.", "Tensors have x along a and y in the plane of a and b, and a Born tensor is that of the atom at its site's listed position, with a row for each direction of the field.", "The structure's stability wasn't tested in HSE06.", "The values leave out spin–orbit coupling.", "The remaining notes are on the crystal's structure and ground state.", "r²SCAN+rVV10 puts Cu's and Ag's filled d levels too high, so such a compound's gap is typically 0.6 to 1.1 eV too narrow, and can close."], "values": {"electronic_permittivity": 3.69, "refractive_index": 1.92, "principal_refractive_indices": [1.831, 1.869, 2.058], "birefringence": 0.228, "reflectance_below_the_gap": 0.1, "electronic_polarisability_Å3_per_formula_unit": 28.7, "electronic_permittivity_tensor": [[4.24, 0, 0], [0, 3.49, 0], [0, 0, 3.35]], "born_charges_e": [{"site": "Cs", "mean": 1.35, "tensor": [[1.22, 0.02, 0], [0.09, 1.42, 0], [0, 0, 1.41]]}, {"site": "Ag", "mean": 0.43, "tensor": [[0.42, 0, 0], [0, 0.43, 0], [0, 0, 0.43]]}, {"site": "Ta", "mean": 2.46, "tensor": [[3.61, 0, 0], [0, 2.13, 0], [0, 0, 1.66]]}, {"site": "S", "mean": -1.4, "tensor": [[-1.62, 0.74, -0.61], [0.4, -1.35, 0.65], [-0.27, 0.56, -1.23]]}]}, "structure": {"origin_choice": 2, "cell": {"a": 5.954, "b": 14.031, "c": 24.372}, "sites": [["Cs", "16g", 0.125, 0.125, 0.4452], ["Ag", "8a", 0.125, 0.125, 0.125], ["Ta", "8b", 0.125, 0.125, 0.625], ["S", "32h", 0.0907, 0.2789, 0.9297]], "relaxed_in": "r²SCAN+rVV10", "starting_structure": "a measured one from the Crystallography Open Database"}, "ground_state": {"method": "r²SCAN+rVV10", "program": "dft", "energy_above_hull_meV_per_atom": 0, "magnetic_order": "none"}, "run_times": {"this_property": ["HSE06 single point (16 atoms, 12 k-points): 34 s on 16 vCPUs (Intel Xeon).", "HSE06 DFPT permittivity and Born charges with their ground state (16 atoms, 12 k-points, further k-points of its own for the field's response): 71 s on 32 vCPUs (Intel Xeon).", "Together these used 47 vCPU-minutes."]}}